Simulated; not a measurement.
{"formula": "Ta4VW5", "space_group": "P4/mmm", "property": "Bader charges", "method": {"name": "r²SCAN, with Bader's analysis of the density", "program": "our DFT code", "known_error": "In our tests on over 100 crystals, our DFT code's and VASP's mean charges of an element differed by 0.01 e in the median, and by about 0.3 e at most, in perchlorates, where our DFT code's match a calculation with all the electrons."}, "notes": ["A Bader charge is not an oxidation state: in a salt it's usually smaller, and in an alloy it also counts how the atoms share the space.", "Our own script averages the atoms' charges, and gives any maximum of the density on a bond between two like atoms of a non-metal or metalloid to those atoms.", "Electrons between the atoms, as in an electride, count as an atom's unless the density has a maximum there.", "The values leave out spin–orbit coupling."], "structure": {"cell": {"a": 3.197, "c": 16.006}, "sites": [["Ta", "2g", 0, 0, 0.1953], ["Ta", "2g", 0, 0, 0.3983], ["V", "1a", 0, 0, 0], ["W", "1d", 0.5, 0.5, 0.5], ["W", "2h", 0.5, 0.5, 0.0929], ["W", "2h", 0.5, 0.5, 0.2963]], "relaxed_in": "r²SCAN", "starting_structure": "a calculated one from the Alexandria database"}, "values": {"mean_charges_e": {"Ta": 0.68, "V": 0.77, "W": -0.7}, "mean_basin_volumes_Å3": {"Ta": 14.6, "V": 10.6, "W": 18.9}}, "ground_state": {"method": "r²SCAN", "program": "our DFT code", "energy_above_hull_meV_per_atom": 50, "magnetic_order": "none"}, "run_times": {"this_property": ["Our DFT code, r²SCAN single point with Bader charges (10 atoms, 512 k-points): 43 s on 4 vCPUs (AMD EPYC)."]}}